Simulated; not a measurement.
{"material": "amorphous SiO₂/largely crystalline HfO₂ with an oxide layer of 75% Pr and 25% Gd", "family": "dipole layers between amorphous silica and largely crystalline hafnia", "design": {"dopant": "Pr", "codopant": "Gd", "share": 25}, "added_cations_1e14_per_cm2": {"Gd": 1.81, "Pr": 5.44}, "method": "Learned potentials made this structure. NEP89 quenched the two films, and PET-MAD relaxed them, and then, with every mass set to 25 u, melted the middle of the stack at 5000 K, held it at 3200 K for 4.5 ps, cooled it to 1400 K in 9 ps and then to 100 K, and relaxed it. r²SCAN in VASP at 420 eV (PAW, Γ point, dipole correction) then relaxed it for up to 12 steps, towards 0.12 eV/Å. Atoms tagged 0 stayed where the potentials put them, and those tagged 2 moved as one body. A threshold shift is the vacuum step of a blank, which is the same stack with a layer of HfO₂, less this stack's. The learned potential is poor for open 4f shells, so it melted Y in place of Gd, and only the DFT relaxation tells the two apart. There Gd is trivalent, with its 4f electrons held in the core, so their levels are left out of the gap. The learned potential is poor for open 4f shells, so it melted La in place of Pr, and only the DFT relaxation tells the two apart. There Pr is trivalent, with its 4f electrons held in the core, so their levels are left out of the gap. Our DFT code has no PAW file of Eu, Gd or Yb with 4f in the core, so VASP calculated these cells. The undoped ones are our DFT code's.", "check_against_measurements": "This method missed its check: for six elements, differences between mean shifts were 0.32 V off, where 0.25 was allowed and predicting no change gives 0.44. That supports a large change's direction, and not its size. The other quantities are unchecked. Measured with Gd alone, in other stacks: about −0.35 V from a cap of unknown dose, though +0.11 V without the gate's silicon overlayer (Caraveo-Frescas et al., Applied Physics Letters, 2012). No measured shift was compared for Pr.", "limits": "There is no silicon channel, gate metal or fixed charge, and the layer was put at the interface by hand. The potentials have no explicit long-range electrostatics. PET-MAD's energies favour large dipoles more than r²SCAN's do, so it probably exaggerates differences between layers. The slab's free faces can set its gap. The melt's height is fixed by an assumed volume for each oxide, which the added thickness mostly repeats.", "note": "This is one small glass. Its step scatters from glass to glass by 0.6 to 1.2 V, depending on the layer, so only the mean of many is a prediction. A state's shares are of its weight inside VASP's PAW spheres, and another division would give other shares.", "caution": "Some of these results are doubtful; see the notes after them.", "zero_of_the_shifts": "The blank only adds HfO₂ to HfO₂, which should shift nothing, yet its vacuum step lies 0.26 ± 0.05 V from that of the stack with no layer, for an unknown cause. So the zero of these shifts is unsure by about that much, and those from the blank were mostly more negative than the measured ones.", "threshold_shift_of_all_cells_V": {"mean": -0.551, "standard_error": 0.065, "cells": 128, "mean_from_the_stack_with_no_layer": -0.287}, "r2SCAN": {"vacuum_step_hafnia_less_silica_eV": -0.561, "slab_gap_eV": 4.091, "highest_filled_state_shares": {"Si": 0.0, "O": 0.91, "Hf": 0.07, "Pr": 0.01, "Gd": 0.01}, "lowest_empty_state_shares": {"Si": 0.0, "O": 0.17, "Hf": 0.56, "Pr": 0.24, "Gd": 0.02}, "threshold_shift_V": -1.065, "largest_force_left_eV_per_angstrom": 0.089, "dopants": {"Gd": {"effective_coordination_number": 5.91, "oxygen_bond_angstrom": 2.32, "share_of_its_oxygens_on_Si": 0.31, "share_of_its_oxygens_on_Hf": 0.85}, "Pr": {"effective_coordination_number": 5.57, "oxygen_bond_angstrom": 2.448, "share_of_its_oxygens_on_Si": 0.26, "share_of_its_oxygens_on_Hf": 0.74}}, "Si_O_Si_bridges": 43, "oxygens_on_one_Si": 10, "O_O_bonds": 0}, "structure_from_the_learned_potentials": {"cell_angstrom": [10.5, 10.5, 29.0], "elements": "Si Si O O Si O O Si O Si Si Si O O O O Si Si O O O O Si O O O O O Si O Si O O O O O Si O Si O Si O O O O O O O O O Si O Si Si Si Si O Si O O O O O Si Si O O O O O O Si O O O O O O Hf O O O O O Hf O O Hf O Hf O O Hf O O O Hf Hf O Hf Hf O O Hf O O O O Hf Hf O Hf Hf Hf O O O O Hf O O O O O O O Hf O Hf Hf O O Hf O O O O Hf Hf Hf O Hf O O O Pr Pr O Pr Pr O O O Gd O O O Pr Pr O O O Gd O", "tags": "10011110111001011101001010100101101010011100011111101000111000010011101011221221211222222111112112122221121222212121111222111111212221212121112211111111111111111111", "positions_angstrom": [[8.375, 5.928, 16.865], [10.06, 7.42, 6.112], [2.42, 7.739, 7.251], [3.728, 8.262, 9.637], [9.683, 10.389, 12.792], [0.566, 3.441, 9.242], [8.67, 5.503, 9.724], [6.4, 3.985, 6.659], [6.252, 0.273, 10.815], [1.488, 1.443, 11.832], [8.166, 2.538, 10.905], [7.18, 6.887, 5.806], [9.618, 8.591, 7.164], [2.122, 0.96, 13.204], [2.889, 2.609, 8.175], [0.64, 9.532, 9.61], [0.445, 3.822, 10.791], [7.27, 4.844, 9.362], [6.654, 5.325, 5.716], [0.467, 5.399, 11.039], [2.307, 5.9, 5.455], [6.117, 7.909, 5.075], [4.891, 5.128, 10.892], [0.992, 3.598, 6.649], [4.182, 4.074, 9.841], [8.722, 7.001, 5.246], [9.811, 7.577, 10.347], [6.251, 1.048, 8.223], [8.091, 9.01, 7.529], [1.436, 5.558, 14.867], [3.432, 8.661, 8.101], [2.14, 0.88, 10.449], [9.859, 5.757, 17.535], [0.709, 1.144, 8.096], [6.046, 5.782, 9.878], [4.889, 4.062, 7.228], [9.492, 6.133, 10.952], [2.571, 5.163, 7.929], [4.986, 8.916, 5.7], [1.834, 7.866, 11.348], [1.611, 0.189, 9.06], [6.494, 9.074, 15.602], [0.806, 8.001, 5.208], [0.138, 6.085, 6.873], [6.625, 2.439, 6.078], [8.101, 10.15, 12.63], [8.381, 1.36, 9.84], [8.867, 6.098, 12.433], [9.452, 3.395, 11.345], [7.066, 3.55, 10.326], [3.455, 7.768, 11.171], [2.778, 10.134, 8.094], [0.477, 8.534, 10.838], [1.266, 2.675, 7.984], [3.678, 4.028, 8.295], [6.469, 0.862, 6.598], [3.7, 6.169, 11.212], [6.747, 0.553, 12.358], [7.472, 2.072, 12.316], [7.447, 4.266, 7.858], [7.717, 10.283, 6.542], [4.834, 8.659, 7.307], [3.55, 8.438, 5.014], [7.106, 0.397, 9.451], [1.484, 5.181, 6.704], [7.299, 7.582, 7.292], [1.53, 3.068, 11.715], [7.766, 9.485, 9.031], [10.417, 9.03, 12.297], [5.354, 0.035, 5.673], [4.218, 8.434, 12.392], [2.321, 7.546, 5.636], [5.295, 2.631, 18.225], [10.199, 7.818, 19.563], [3.655, 4.337, 23.935], [6.1, 7.831, 23.983], [10.199, 8.21, 16.196], [6.42, 6.079, 22.171], [7.537, 0.831, 22.451], [2.1, 8.851, 14.721], [3.699, 6.076, 21.974], [7.612, 7.817, 20.372], [2.742, 7.921, 20.383], [8.954, 9.579, 21.974], [7.538, 4.33, 22.457], [8.908, 7.832, 23.931], [3.654, 0.832, 23.926], [2.288, 7.828, 22.452], [6.095, 0.827, 23.976], [0.98, 0.976, 18.587], [7.574, 0.768, 20.321], [2.781, 2.246, 18.119], [6.242, 0.734, 18.635], [5.519, 3.661, 15.48], [8.902, 0.833, 23.927], [2.33, 0.872, 20.28], [8.846, 9.423, 19.783], [10.202, 6.079, 23.56], [0.761, 1.316, 16.516], [2.289, 4.33, 22.457], [4.953, 9.577, 23.554], [6.419, 2.581, 22.168], [1.174, 9.58, 22.173], [7.107, 2.985, 16.59], [4.577, 7.238, 15.759], [6.099, 4.326, 23.986], [4.92, 6.961, 18.755], [8.947, 2.584, 21.974], [4.951, 6.078, 23.562], [2.285, 0.831, 22.455], [3.698, 2.587, 21.976], [3.386, 6.089, 19.735], [7.54, 7.829, 22.456], [3.875, 2.756, 19.798], [1.17, 6.079, 22.165], [0.034, 3.033, 18.78], [8.037, 1.88, 18.084], [4.833, 0.918, 20.09], [8.914, 2.375, 19.834], [8.906, 4.337, 23.932], [3.702, 9.577, 21.97], [1.168, 2.58, 22.165], [8.451, 5.922, 15.253], [3.531, 0.546, 15.605], [2.285, 4.358, 20.323], [10.117, 0.764, 20.095], [4.16, 2.221, 16.473], [2.057, 9.64, 18.302], [10.201, 9.579, 23.561], [0.731, 8.11, 17.895], [0.85, 7.827, 23.982], [0.844, 0.831, 23.984], [4.95, 2.58, 23.561], [4.834, 4.58, 19.893], [0.849, 4.327, 23.982], [8.098, 4.277, 20.286], [3.658, 7.83, 23.925], [3.513, 9.764, 19.787], [10.2, 2.58, 23.559], [1.63, 0.207, 14.991], [6.184, 1.149, 16.507], [5.742, 8.119, 17.171], [6.424, 9.578, 22.163], [8.948, 6.081, 21.974], [10.064, 0.023, 14.342], [3.754, 5.361, 14.616], [0.159, 7.237, 14.231], [5.646, 0.41, 13.438], [10.44, 5.469, 19.88], [0.674, 3.811, 16.401], [8.518, 3.078, 15.25], [5.424, 4.724, 12.38], [1.839, 6.354, 18.403], [6.701, 5.881, 19.5], [10.03, 9.916, 18.08], [10.385, 1.025, 11.873], [4.834, 9.682, 18.215], [8.47, 10.135, 16.204], [7.547, 4.462, 13.556], [7.484, 7.114, 17.543], [7.426, 9.602, 18.266], [2.862, 3.53, 15.709], [4.528, 9.296, 14.368], [7.487, 4.71, 17.568]]}, "structure_after_r2SCAN": {"cell_angstrom": [10.5, 10.5, 29.0], "elements": "Si Si O O Si O O Si O Si Si Si O O O O Si Si O O O O Si O O O O O Si O Si O O O O O Si O Si O Si O O O O O O O O O Si O Si Si Si Si O Si O O O O O Si Si O O O O O O Si O O O O O O Hf O O O O O Hf O O Hf O Hf O O Hf O O O Hf Hf O Hf Hf O O Hf O O O O Hf Hf O Hf Hf Hf O O O O Hf O O O O O O O Hf O Hf Hf O O Hf O O O O Hf Hf Hf O Hf O O O Pr Pr O Pr Pr O O O Gd O O O Pr Pr O O O Gd O", "tags": "10011110111001011101001010100101101010011100011111101000111000010011101011221221211222222111112112122221121222212121111222111111212221212121112211111111111111111111", "positions_angstrom": [[8.44, 5.872, 16.688], [10.06, 7.42, 6.112], [2.42, 7.739, 7.251], [3.716, 8.236, 9.619], [9.666, 10.372, 12.718], [0.57, 3.432, 9.245], [8.68, 5.483, 9.677], [6.4, 3.985, 6.659], [6.239, 0.288, 10.791], [1.493, 1.42, 11.795], [8.164, 2.55, 10.886], [7.18, 6.887, 5.806], [9.618, 8.591, 7.164], [2.139, 0.873, 13.13], [2.889, 2.609, 8.175], [0.652, 9.541, 9.593], [0.45, 3.815, 10.796], [7.262, 4.856, 9.354], [6.654, 5.325, 5.716], [0.482, 5.394, 11.016], [2.307, 5.9, 5.455], [6.117, 7.909, 5.075], [4.879, 5.132, 10.87], [0.992, 3.598, 6.649], [4.196, 4.057, 9.83], [8.722, 7.001, 5.246], [9.867, 7.54, 10.211], [6.251, 1.048, 8.223], [8.091, 9.01, 7.529], [1.46, 5.517, 14.659], [3.432, 8.661, 8.101], [2.165, 0.901, 10.41], [9.912, 5.629, 17.344], [0.709, 1.144, 8.096], [6.034, 5.794, 9.859], [4.889, 4.062, 7.228], [9.512, 6.134, 10.884], [2.571, 5.163, 7.929], [4.986, 8.916, 5.7], [1.829, 7.89, 11.357], [1.616, 0.197, 9.05], [6.588, 9.043, 15.442], [0.806, 8.001, 5.208], [0.138, 6.085, 6.873], [6.625, 2.439, 6.078], [8.072, 10.188, 12.605], [8.379, 1.375, 9.818], [8.871, 6.137, 12.35], [9.446, 3.404, 11.342], [7.061, 3.568, 10.322], [3.44, 7.739, 11.147], [2.778, 10.134, 8.094], [0.474, 8.515, 10.79], [1.266, 2.675, 7.984], [3.678, 4.028, 8.295], [6.469, 0.862, 6.598], [3.649, 6.136, 11.164], [6.718, 0.587, 12.334], [7.455, 2.096, 12.288], [7.447, 4.266, 7.858], [7.717, 10.283, 6.542], [4.834, 8.659, 7.307], [3.55, 8.438, 5.014], [7.109, 0.401, 9.445], [1.484, 5.181, 6.704], [7.299, 7.582, 7.292], [1.518, 3.049, 11.726], [7.77, 9.487, 9.028], [10.318, 8.973, 12.217], [5.354, 0.035, 5.673], [4.251, 8.374, 12.344], [2.321, 7.546, 5.636], [5.373, 2.603, 18.016], [10.246, 7.784, 19.33], [3.726, 4.31, 23.682], [6.171, 7.804, 23.73], [10.108, 8.142, 16.085], [6.49, 6.052, 21.918], [7.607, 0.805, 22.198], [2.027, 8.79, 14.728], [3.77, 6.049, 21.722], [7.663, 7.818, 20.149], [2.796, 7.897, 20.139], [9.024, 9.552, 21.721], [7.608, 4.304, 22.204], [8.978, 7.805, 23.679], [3.724, 0.805, 23.673], [2.359, 7.802, 22.2], [6.166, 0.8, 23.723], [1.033, 0.967, 18.408], [7.626, 0.757, 20.083], [2.843, 2.237, 17.902], [6.289, 0.688, 18.427], [5.631, 3.661, 15.255], [8.972, 0.807, 23.674], [2.394, 0.847, 20.048], [8.912, 9.384, 19.564], [10.272, 6.052, 23.307], [0.774, 1.336, 16.357], [2.359, 4.304, 22.204], [5.024, 9.55, 23.301], [6.489, 2.555, 21.916], [1.244, 9.553, 21.92], [7.164, 2.942, 16.395], [4.67, 7.214, 15.604], [6.17, 4.3, 23.733], [4.959, 6.941, 18.539], [9.018, 2.558, 21.722], [5.021, 6.051, 23.309], [2.356, 0.804, 22.202], [3.769, 2.56, 21.723], [3.432, 6.07, 19.492], [7.611, 7.802, 22.203], [3.935, 2.728, 19.567], [1.24, 6.052, 21.912], [0.101, 3.012, 18.592], [8.115, 1.803, 17.834], [4.874, 0.889, 19.85], [8.968, 2.342, 19.592], [8.976, 4.31, 23.679], [3.772, 9.55, 21.717], [1.239, 2.553, 21.912], [8.524, 5.907, 15.077], [3.528, 0.526, 15.499], [2.321, 4.347, 20.084], [10.17, 0.75, 19.888], [4.226, 2.201, 16.282], [2.114, 9.634, 18.081], [10.271, 9.552, 23.309], [0.783, 8.103, 17.685], [0.921, 7.8, 23.729], [0.915, 0.804, 23.731], [5.021, 2.553, 23.308], [4.861, 4.548, 19.654], [0.919, 4.3, 23.73], [8.199, 4.232, 20.044], [3.728, 7.803, 23.672], [3.566, 9.734, 19.546], [10.27, 2.553, 23.306], [1.638, 0.164, 14.924], [6.217, 1.119, 16.303], [5.856, 8.086, 17.008], [6.495, 9.551, 21.91], [9.018, 6.055, 21.721], [10.099, 0.004, 14.25], [3.818, 5.339, 14.451], [0.12, 7.186, 14.122], [5.585, 0.472, 13.38], [10.524, 5.42, 19.669], [0.76, 3.792, 16.247], [8.597, 3.065, 15.084], [5.401, 4.751, 12.359], [1.879, 6.338, 18.174], [6.762, 5.847, 19.309], [10.111, 9.906, 17.889], [10.388, 0.994, 11.794], [4.9, 9.642, 18.008], [8.536, 10.166, 16.076], [7.573, 4.454, 13.458], [7.564, 7.059, 17.376], [7.471, 9.552, 18.083], [2.959, 3.512, 15.531], [4.558, 9.272, 14.319], [7.51, 4.664, 17.351]]}, "notes_on_the_results": {"known_limit": "Where our DFT code holds a lanthanide's 4f shell in the core, it uses pslibrary's PAW files with an added f projector. That projector was set by agreement with VASP, so a repeat in VASP isn't wholly independent. "}, "run_times": ["melt and quench of 2 cells with the learned potential PET-MAD, 64 runs (164 atoms): 1,934 to 5,823 s each on 4 vCPUs (AMD EPYC, Intel Xeon).", "r²SCAN relaxation in VASP, 128 runs (164 atoms): 898 to 4,539 s each on 16 vCPUs (AMD EPYC, Intel Xeon).", "HSE06 single point in VASP, 4 runs (164 atoms): 1,324 to 2,390 s each on 16 vCPUs (AMD EPYC, Intel Xeon)."]}